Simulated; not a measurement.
{"formula": "GeSF2", "space_group": "Pnna", "property": "relaxed structure and formation energy", "method": {"name": "r²SCAN+rVV10", "program": "dft", "known_error": "On crystals of molecules or chains in our tests, it missed measured formation enthalpies by 0.07 eV per atom and volumes by 3% on average; but in 131 F-rich crystals, r²SCAN+rVV10, mostly without a U, made every volume smaller than the measured one, by 6% on average. Its competing phases and elements may have used any of our builds. Put on one zero, their energies agreed within 0.13 meV per atom in nine of ten, but about one magnetic run in fifty ended in another state."}, "notes": ["The hull is built from a list of measured and predicted phases of these elements, in the same method. Most of those were relaxed by a learned potential and then loosely by DFT, which in a few left the potential's cell as it was.", "Our list of phases has no other structure of this formula, so none was compared.", "The gap of a halide in r²SCAN+rVV10 is typically 25 to 35% too narrow, by our tests."], "values": {"formation_energy_eV_per_atom": -1.73, "energy_above_hull_meV_per_atom": 31, "cohesive_energy_eV_per_atom": 3.96, "band_gap_eV": 3.42, "gap_is_direct": true, "least_direct_gap_eV": 3.42, "density_g_per_cm3": 3.24, "volume_Å3_per_atom": 18.26, "magnetic_order": "none", "dimensions_of_bonding": 1, "is_polar": false, "nearest_neighbours_Å": {"Ge–F": 1.72, "Ge–S": 2.2}, "neighbours": {"Ge": "2 F at 1.72 Å (107° apart) and 2 S at 2.20 Å [GeF₂S₂ tetrahedron, angles 107 to 116°]", "S": "2 Ge at 2.20 Å (96° apart)", "F": "1 Ge at 1.72 Å"}, "shortest_distances_of_other_pairs_Å": {"Ge–Ge": 3.29}, "lowest_mixture_of_other_formulas": [{"formula": "GeF4", "space_group": "Cmce", "share_of_atoms": 0.625, "formation_energy_eV_per_atom": -2.577, "structure_is_from": "our own calculations"}, {"formula": "GeS2", "space_group": "I-42d", "share_of_atoms": 0.375, "formation_energy_eV_per_atom": -0.399, "structure_is_from": "the Materials Project"}], "energy_above_that_mixture_meV_per_atom": 31}, "structure": {"cell": {"a": 5.794, "b": 4.618, "c": 10.921}, "sites": [["Ge", "4c", 0.25, 0, 0.143], ["S", "4d", -0.0038, 0.25, 0.25], ["F", "8e", 0.0963, 0.7285, 0.4501]], "relaxed_in": "r²SCAN+rVV10", "before_relaxation": {"source": "a calculated one from the Alexandria database", "space_group": "Pnna", "cell": {"a": 5.797, "b": 5.239, "c": 12.128}, "sites": [["Ge", "4c", 0.25, 0, 0.1615], ["S", "4d", 0.0028, 0.25, 0.25], ["F", "8e", 0.0717, 0.687, 0.421]]}}, "notes_on_the_results": {"notes": ["DFT reaches this structure both by itself and after a learned potential has taken the relaxation's first steps. No distortion of lower symmetry was looked for, except any that an order of spins or orbitals brings, so the crystal may be unstable against one.", "Through its 2 S and 2 F, Ge shares corners with 2 Ge (Ge–S–Ge 96°).", "The strongest bonds, judged by their lengths, form chains, and the shortest contact between those is F–F at 2.62 Å.", "The formation energy is relative to diamond Ge, orthorhombic S₈ and F₂ molecules.", "The GeF₄ in the mixture lies 25 meV per atom below a measured form, which is in space group I-43m (COD 1530188).", "No moments survive from a start with parallel spins.", "The band gap is direct, at Γ."]}, "run_times": {"relaxation_and_ground_state": ["The learned potential PET-MAD, first guess at the structure, which DFT may not use (16 atoms): 17 s on 4 vCPUs (AMD EPYC).", "r²SCAN+rVV10 single point, 2 runs (16 atoms, spin-polarised): 16 s (36 k-points) and 17 s (24 k-points) on 4 vCPUs (AMD EPYC).", "r²SCAN+rVV10 relaxation, 2 runs (16 atoms): 11 s (140 k-points, 2 steps) and 13 s (36 k-points, 11 steps) on 16 vCPUs (AMD EPYC).", "r²SCAN+rVV10 relaxation, 2 runs (16 atoms): 11 s (24 k-points, 2 steps) and 19 s (18 k-points, 10 steps) on 4 vCPUs (AMD EPYC).", "r²SCAN+rVV10 single point with band energies (16 atoms, 36 k-points, bands at 72 k-points): 9 s on 16 vCPUs (AMD EPYC).", "r²SCAN+rVV10 single point with band energies (16 atoms, 36 k-points, bands at 4 k-points): 11 s on 4 vCPUs (AMD EPYC).", "Together these used 15 vCPU-minutes."]}}